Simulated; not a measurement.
{"material": "β-Al₁.₅In₀.₅O₃/β-Al₀.₇₅Ga₁.₂₅O₃ on β-Ga₂O₃(001)", "family": "junctions of β-Ga₂O₃'s alloys", "design": {"substrate": "beta-Ga2O3", "face": "001", "first": "beta-Al1.5In0.5O3", "second": "beta-Al0.75Ga1.25O3"}, "junction": "β-Al₁.₅In₀.₅O₃/β-Al₀.₇₅Ga₁.₂₅O₃ on β-Ga₂O₃(001)", "structure": "β-gallia", "substrate": "β-Ga₂O₃", "face": "(001)", "method": {"program": "dft", "version": "0.2.0 for most permittivities and relaxations of superlattices", "settings": "PAW at 520 eV. Each layer is relaxed in r²SCAN as a strained bulk crystal. Its band edges are those of a dielectric-dependent hybrid, which is PBE0 with its share of exact exchange set once to the inverse of the layer's electronic permittivity in r²SCAN. r²SCAN adds the shifts from a finer k-mesh and from spin–orbit coupling. The potentials at the atoms of an r²SCAN superlattice line up the two layers, whose middles are held while the interfaces relax, and the barriers are the mean of its two interfaces'."}, "check_against_measurements": {"summary": "The barrier for electrons was compared with 10 measured junctions of β-(Al,Ga)₂O₃ on β-Ga₂O₃ (Bhuiyan et al., 2020, 2021 and 2023; Wakabayashi et al., 2018), each a valence offset from photoemission plus measured gaps, with up to 52% Al, which was rounded to eighths. Its mean error was 0.07 eV in a value and 0.12 eV in a change between two junctions, but nine of the ten come from one laboratory and are uncertain by 0.15 to 0.2 eV, and four are on (100), which isn't offered here since its calculated value depends by up to 0.2 eV on where the alloy's cell is cut. The barrier for holes, on which the type of alignment rests, failed its check, and the face's effect, alloys with In or more Al, other substrates and the gaps are unchecked.", "properties": {"barrier for electrons": {"bar": "met", "least_change_taken_as_resolved": "0.2 eV"}}, "failed": {"barrier for holes": "an error in a change of 0.133 eV, against a bar of 0.06 and 0.125 for predicting no change"}}, "warnings": "An alloy is one small ordered cell, the interfaces are undoped, and the atoms don't vibrate. Whether a layer could be grown, or would relax its strain, separate or take another structure, is untested.", "definitions": "The barrier for electrons is the second layer's conduction edge less the first's, and that for holes is the first's valence edge less the second's. Of the four methods, the last is the result, and the only one that the check against measurements speaks of. The substrate only sets the lattice in the plane. Strain is positive under tension, against a lattice that in an alloy is interpolated linearly between calculated ones.", "barriers_from_the_first_layer_into_the_second_eV": {"r²SCAN": {"electrons": -0.214, "holes": -0.011}, "HSE06": {"electrons": -0.125, "holes": -0.032}, "dielectric-dependent hybrid": {"electrons": -0.197, "holes": -0.196}, "that hybrid with spin–orbit coupling": {"electrons": -0.197, "holes": -0.196}}, "calculated_alignment": "straddling (type I)", "layers": [{"material": "β-Al₁.₅In₀.₅O₃", "is_an_ordered_model_of_an_alloy": true, "strains_along_the_cell_vectors_in_the_plane_percent": [-0.24, 0.13], "principal_strains_in_the_plane_percent": [-0.24, 0.13], "strain_along_the_growth_percent": 0.71, "mean_bonds_A": {"In–O": 2.14, "Al–O": 1.969, "Al–O in tetrahedra": 1.774}, "electronic_permittivity_r2scan": 3.22, "share_of_exact_exchange": 0.311, "orbitals_of_the_edges_r2scan": {"valence": {"O 2p": 0.969, "Al 3p": 0.02}, "conduction": {"O 2s": 0.283, "O 2p": 0.092, "In 5s": 0.323, "In 5p": 0.02, "Al 3s": 0.275, "Al 3p": 0.008}}, "gap_eV": {"r²SCAN": 3.691, "HSE06": 4.75, "dielectric-dependent hybrid": 6.106, "that hybrid with spin–orbit coupling": 6.107}, "structure_before_relaxing_A": {"symbols": ["O", "O", "O", "O", "O", "O", "O", "O", "O", "O", "O", "O", "In", "Al", "In", "Al", "Al", "Al", "Al", "Al"], "cell": [[12.254, 0.0, 0.0], [0.0, 3.039, 0.0], [-1.300396, 0.0, 5.625467]], "positions": [[1.878866, 0.0, 0.618801], [8.005866, 1.5195, 0.618801], [5.743782, 0.0, 1.445745], [11.870782, 1.5195, 1.445745], [9.565785, 0.0, 2.458329], [3.438785, 1.5195, 2.458329], [1.387819, 0.0, 3.167138], [7.514819, 1.5195, 3.167138], [5.209822, 0.0, 4.179722], [-0.917178, 1.5195, 4.179722], [9.074737, 0.0, 5.006666], [2.947737, 1.5195, 5.006666], [7.679316, 0.0, 1.766397], [1.552316, 1.5195, 1.766397], [3.274288, 0.0, 3.859071], [9.401288, 1.5195, 3.859071], [10.884559, 0.0, 1.153221], [4.757559, 1.5195, 1.153221], [0.069045, 0.0, 4.472247], [6.196045, 1.5195, 4.472247]]}, "structure_after_relaxing_A": {"symbols": ["O", "O", "O", "O", "O", "O", "O", "O", "O", "O", "O", "O", "In", "Al", "In", "Al", "Al", "Al", "Al", "Al"], "cell": [[12.254, 0.0, 0.0], [0.0, 3.039, 0.0], [-1.246663, 0.0, 5.663421]], "positions": [[1.683482, 0.0, 0.548775], [8.047202, 1.5195, 0.525741], [5.556255, 0.0, 1.445821], [11.84022, 1.5195, 1.429477], [9.773254, 0.0, 2.567718], [3.308078, 1.5195, 2.236022], [1.234083, 0.0, 3.095703], [7.699259, 1.5195, 3.427398], [5.451082, 0.0, 4.217599], [-0.832883, 1.5195, 4.233943], [9.323855, 0.0, 5.114646], [2.960135, 1.5195, 5.13768], [7.696657, 0.0, 1.880711], [1.418769, 1.5195, 1.678308], [3.31068, 0.0, 3.78271], [9.588568, 1.5195, 3.985113], [10.962471, 0.0, 1.193935], [4.691113, 1.5195, 1.126756], [0.044866, 0.0, 4.469486], [6.316225, 1.5195, 4.536665]]}}, {"material": "β-Al₀.₇₅Ga₁.₂₅O₃", "is_an_ordered_model_of_an_alloy": true, "strains_along_the_cell_vectors_in_the_plane_percent": [1.39, 1.6], "principal_strains_in_the_plane_percent": [1.39, 1.6], "strain_along_the_growth_percent": -0.91, "mean_bonds_A": {"Al–O": 1.951, "Ga–O": 2.001, "Ga–O in tetrahedra": 1.852}, "electronic_permittivity_r2scan": 3.47, "share_of_exact_exchange": 0.288, "orbitals_of_the_edges_r2scan": {"valence": {"O 2p": 0.985, "Ga 3d": 0.01}, "conduction": {"O 2s": 0.305, "O 2p": 0.051, "Al 3s": 0.136, "Ga 4s": 0.499, "Ga 4p": 0.007}}, "gap_eV": {"r²SCAN": 3.466, "HSE06": 4.593, "dielectric-dependent hybrid": 5.713, "that hybrid with spin–orbit coupling": 5.714}, "structure_before_relaxing_A": {"symbols": ["O", "O", "O", "O", "O", "O", "O", "O", "O", "O", "O", "O", "Al", "Al", "Al", "Ga", "Ga", "Ga", "Ga", "Ga"], "cell": [[12.254, 0.0, 0.0], [0.0, 3.039, 0.0], [-1.366191, 0.0, 5.520521]], "positions": [[1.871629, 0.0, 0.607257], [7.998629, 1.5195, 0.607257], [5.726873, 0.0, 1.418774], [11.853873, 1.5195, 1.418774], [9.537033, 0.0, 2.412468], [3.410033, 1.5195, 2.412468], [1.350777, 0.0, 3.108053], [7.477777, 1.5195, 3.108053], [5.160936, 0.0, 4.101747], [-0.966064, 1.5195, 4.101747], [9.01618, 0.0, 4.913264], [2.88918, 1.5195, 4.913264], [7.658656, 0.0, 1.733444], [1.531656, 1.5195, 1.733444], [3.229153, 0.0, 3.787077], [9.356153, 1.5195, 3.787077], [10.871071, 0.0, 1.131707], [4.744071, 1.5195, 1.131707], [0.016738, 0.0, 4.388814], [6.143738, 1.5195, 4.388814]]}, "structure_after_relaxing_A": {"symbols": ["O", "O", "O", "O", "O", "O", "O", "O", "O", "O", "O", "O", "Al", "Al", "Al", "Ga", "Ga", "Ga", "Ga", "Ga"], "cell": [[12.254, 0.0, 0.0], [0.0, 3.039, 0.0], [-1.423292, 0.0, 5.519195]], "positions": [[1.825313, -0.0, 0.659228], [7.900598, 1.5195, 0.622212], [5.755457, 0.0, 1.426624], [11.926111, 1.5195, 1.457805], [9.458773, -0.0, 2.363012], [3.350921, 1.5195, 2.402538], [1.378149, 0.0, 3.118482], [7.427922, 1.5195, 3.07997], [5.038963, -0.0, 4.065921], [-1.004961, 1.5195, 4.092087], [8.993868, 0.0, 4.934544], [2.890735, 1.5195, 4.872104], [7.610368, -0.0, 1.720552], [1.530767, 1.5195, 1.757327], [3.196679, 0.0, 3.770167], [9.319588, 1.5195, 3.781582], [10.911313, 0.0, 1.178466], [4.745164, 1.5195, 1.137482], [-0.000288, 0.0, 4.392898], [6.051638, 1.5195, 4.358943]]}}], "superlattice": {"thicknesses_A": {"β-Al₀.₇₅Ga₁.₂₅O₃": 13.8, "β-Al₁.₅In₀.₅O₃": 14.2}, "atoms_held": [1, 4, 7, 10, 13, 16, 19, 21, 23, 25, 26, 28, 31, 34, 37, 39, 41, 44, 46, 48, 51, 53, 54, 56, 58, 60, 63, 66, 69, 72, 75, 78, 80, 82, 85, 88, 91, 93, 95, 98], "structure_before_relaxing_A": {"symbols": ["O", "O", "O", "O", "O", "O", "O", "O", "O", "O", "O", "O", "O", "O", "O", "O", "O", "O", "O", "O", "O", "O", "O", "O", "O", "O", "O", "O", "O", "O", "Al", "Al", "Al", "Al", "Al", "Al", "Al", "Al", "Ga", "Ga", "Ga", "Ga", "Ga", "Ga", "Ga", "Ga", "Ga", "Ga", "Ga", "Ga", "O", "O", "O", "O", "O", "O", "O", "O", "O", "O", "O", "O", "O", "O", "O", "O", "O", "O", "O", "O", "O", "O", "O", "O", "O", "O", "O", "O", "O", "O", "In", "In", "Al", "Al", "In", "In", "In", "Al", "Al", "Al", "Al", "Al", "Al", "Al", "Al", "Al", "Al", "Al", "Al", "Al"], "cell": [[12.254, 0.0, 0.0], [0.0, 3.039, 0.0], [5.579112, 0.0, 27.95654]], "positions": [[1.825313, 0.0, 0.659228], [12.656021, 0.0, 6.178423], [11.232729, 0.0, 11.697618], [7.900598, 1.5195, 0.622212], [6.477306, 1.5195, 6.141407], [5.054014, 1.5195, 11.660602], [5.755457, 0.0, 1.426624], [4.332165, 0.0, 6.945819], [2.908873, 0.0, 12.465014], [11.926111, 1.5195, 1.457805], [10.502819, 1.5195, 6.977], [9.079527, 1.5195, 12.496195], [9.458773, 0.0, 2.363012], [8.035481, 0.0, 7.882207], [6.612189, 0.0, 13.401402], [3.350921, 1.5195, 2.402538], [1.927629, 1.5195, 7.921733], [12.758337, 1.5195, 13.440928], [1.378149, 0.0, 3.118482], [12.208857, 0.0, 8.637677], [7.427922, 1.5195, 3.07997], [6.00463, 1.5195, 8.599165], [5.038963, 0.0, 4.065921], [3.615671, 0.0, 9.585116], [11.249039, 1.5195, 4.092087], [9.825747, 1.5195, 9.611282], [8.993868, 0.0, 4.934544], [7.570576, 0.0, 10.453739], [2.890735, 1.5195, 4.872104], [13.721443, 1.5195, 10.391299], [7.610368, 0.0, 1.720552], [6.187076, 0.0, 7.239747], [4.763784, 0.0, 12.758942], [1.530767, 1.5195, 1.757327], [12.361475, 1.5195, 7.276522], [10.938183, 1.5195, 12.795717], [3.196679, 0.0, 3.770167], [14.027387, 0.0, 9.289362], [9.319588, 1.5195, 3.781582], [7.896296, 1.5195, 9.300777], [10.911313, 0.0, 1.178466], [9.488021, 0.0, 6.697661], [8.064729, 0.0, 12.216856], [4.745164, 1.5195, 1.137482], [3.321872, 1.5195, 6.656677], [14.15258, 1.5195, 12.175872], [12.253712, 0.0, 4.392898], [10.83042, 0.0, 9.912093], [6.051638, 1.5195, 4.358943], [4.628346, 1.5195, 9.878138], [9.75592, 0.0, 17.178473], [8.509257, 0.0, 22.841894], [3.86564, 1.5195, 17.155439], [14.872977, 1.5195, 22.81886], [13.628693, 0.0, 18.075519], [12.38203, 0.0, 23.73894], [7.658658, 1.5195, 18.059175], [6.411995, 1.5195, 23.722596], [5.591692, 0.0, 19.197416], [16.599029, 0.0, 24.860837], [11.380516, 1.5195, 18.86572], [10.133853, 1.5195, 24.529141], [10.553184, 0.0, 14.06198], [9.306521, 0.0, 19.725401], [8.059858, 0.0, 25.388822], [4.76436, 1.5195, 14.393675], [15.771697, 1.5195, 20.057096], [14.525034, 1.5195, 25.720517], [14.770183, 0.0, 15.183876], [13.52352, 0.0, 20.847297], [12.276857, 0.0, 26.510718], [8.486218, 1.5195, 15.20022], [7.239555, 1.5195, 20.863641], [5.992892, 1.5195, 26.527062], [6.388956, 0.0, 16.080923], [5.142293, 0.0, 21.744344], [16.14963, 0.0, 27.407765], [12.279236, 1.5195, 16.103957], [11.032573, 1.5195, 21.767378], [9.78591, 1.5195, 27.430799], [15.769095, 0.0, 18.510409], [14.522432, 0.0, 24.17383], [9.491207, 1.5195, 18.308006], [8.244544, 1.5195, 23.971427], [12.629781, 0.0, 14.748987], [11.383118, 0.0, 20.412408], [10.136455, 0.0, 26.075829], [6.653669, 1.5195, 14.95139], [5.407006, 1.5195, 20.614811], [16.414343, 1.5195, 26.278232], [6.780909, 0.0, 17.823633], [5.534246, 0.0, 23.487054], [12.763551, 1.5195, 17.756454], [11.516888, 1.5195, 23.419875], [9.363967, 0.0, 15.435763], [8.117304, 0.0, 21.099184], [6.870641, 0.0, 26.762605], [3.381326, 1.5195, 15.502942], [14.388663, 1.5195, 21.166363], [13.142, 1.5195, 26.829784]]}, "structure_after_relaxing_A": {"symbols": ["O", "O", "O", "O", "O", "O", "O", "O", "O", "O", "O", "O", "O", "O", "O", "O", "O", "O", "O", "O", "O", "O", "O", "O", "O", "O", "O", "O", "O", "O", "Al", "Al", "Al", "Al", "Al", "Al", "Al", "Al", "Ga", "Ga", "Ga", "Ga", "Ga", "Ga", "Ga", "Ga", "Ga", "Ga", "Ga", "Ga", "O", "O", "O", "O", "O", "O", "O", "O", "O", "O", "O", "O", "O", "O", "O", "O", "O", "O", "O", "O", "O", "O", "O", "O", "O", "O", "O", "O", "O", "O", "In", "In", "Al", "Al", "In", "In", "In", "Al", "Al", "Al", "Al", "Al", "Al", "Al", "Al", "Al", "Al", "Al", "Al", "Al"], "cell": [[12.254, 0.0, 0.0], [0.0, 3.039, 0.0], [5.579112, 0.0, 27.95654]], "positions": [[1.738818, -0.0, 0.553701], [12.656021, 0.0, 6.178423], [11.170202, -0.0, 11.695407], [7.931459, 1.5195, 0.644093], [6.477306, 1.5195, 6.141407], [5.091898, 1.5195, 11.70947], [5.793871, 0.0, 1.438767], [4.332165, 0.0, 6.945819], [2.976973, 0.0, 12.531911], [11.90236, 1.5195, 1.477446], [10.502819, 1.5195, 6.977], [9.019229, 1.5195, 12.452973], [9.472307, 0.0, 2.364508], [8.035481, 0.0, 7.882207], [6.674348, 0.0, 13.517356], [3.324342, 1.5195, 2.395734], [1.927629, 1.5195, 7.921733], [12.763807, 1.5195, 13.290497], [1.367239, -0.0, 3.095414], [12.208857, 0.0, 8.637677], [7.437642, 1.5195, 3.095735], [6.00463, 1.5195, 8.599165], [5.030322, -0.0, 4.050226], [3.615671, 0.0, 9.585116], [11.247919, 1.5195, 4.113545], [9.825747, 1.5195, 9.611282], [8.993868, 0.0, 4.934544], [7.536219, -0.0, 10.448246], [2.890735, 1.5195, 4.872104], [13.747841, 1.5195, 10.39007], [7.643047, 0.0, 1.750569], [6.187076, 0.0, 7.239747], [4.862733, 0.0, 12.847511], [1.509549, 1.5195, 1.683044], [12.361475, 1.5195, 7.276522], [10.845528, 1.5195, 12.77688], [3.16558, -0.0, 3.764723], [14.027387, 0.0, 9.289362], [9.336509, 1.5195, 3.78723], [7.896296, 1.5195, 9.300777], [10.912891, -0.0, 1.149278], [9.488021, 0.0, 6.697661], [8.020703, -0.0, 12.218317], [4.770748, 1.5195, 1.223204], [3.321872, 1.5195, 6.656677], [14.246192, 1.5195, 12.141782], [12.253712, 0.0, 4.392898], [10.82173, -0.0, 9.90735], [6.051638, 1.5195, 4.358943], [4.64648, 1.5195, 9.906661], [9.733128, -0.0, 17.175087], [8.509257, 0.0, 22.841894], [3.913875, 1.5195, 17.147665], [14.872977, 1.5195, 22.81886], [13.628693, 0.0, 18.075519], [12.377388, -0.0, 23.732031], [7.658658, 1.5195, 18.059175], [6.412476, 1.5195, 23.733246], [5.591692, 0.0, 19.197416], [16.593888, -0.0, 24.841409], [11.380516, 1.5195, 18.86572], [10.14364, 1.5195, 24.545875], [10.61074, 0.0, 14.141434], [9.306521, 0.0, 19.725401], [8.071671, 0.0, 25.394515], [4.742754, 1.5195, 14.233103], [15.771697, 1.5195, 20.057096], [14.514079, 1.5195, 25.724424], [14.818725, 0.0, 15.242084], [13.52352, 0.0, 20.847297], [12.306019, 0.0, 26.5307], [8.438307, 1.5195, 15.160382], [7.239555, 1.5195, 20.863641], [5.996648, 1.5195, 26.543792], [6.339716, -0.0, 16.068948], [5.142293, 0.0, 21.744344], [16.114302, -0.0, 27.315511], [12.262896, 1.5195, 16.138544], [11.032573, 1.5195, 21.767378], [9.769816, 1.5195, 27.457583], [15.769095, 0.0, 18.510409], [14.494814, -0.0, 24.178409], [9.491207, 1.5195, 18.308006], [8.254298, 1.5195, 23.9829], [12.71351, 0.0, 14.823986], [11.383118, 0.0, 20.412408], [10.159762, 0.0, 26.107609], [6.573447, 1.5195, 14.929191], [5.407006, 1.5195, 20.614811], [16.421446, 1.5195, 26.213347], [6.769078, -0.0, 17.818409], [5.534246, 0.0, 23.487054], [12.769908, 1.5195, 17.773977], [11.516888, 1.5195, 23.419875], [9.341535, -0.0, 15.440612], [8.117304, 0.0, 21.099184], [6.892756, 0.0, 26.772349], [3.453495, 1.5195, 15.469689], [14.388663, 1.5195, 21.166363], [13.159923, 1.5195, 26.896061]]}}, "run_times": ["r²SCAN relaxation of a strained layer in the DFT code, 2 runs (20 atoms): 19 to 44 s each on 16 vCPUs (AMD EPYC).", "r²SCAN bands and permittivity of a strained layer in the DFT code, 2 runs (20 atoms): 68 to 83 s each on 16 vCPUs (AMD EPYC, Intel Xeon).", "r²SCAN, HSE06, dielectric-dependent hybrid and spin–orbit levels of a strained layer in the DFT code, 2 runs (20 atoms): 45 to 65 s each on 16 vCPUs (AMD EPYC).", "r²SCAN relaxation of the superlattice (100 atoms): 104 s on 16 vCPUs (Intel Xeon)."]}